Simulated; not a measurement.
{"formula": "NaInSe2", "space_group": "R-3m", "property": "relaxed structure and ground state", "method": {"name": "LDA", "program": "dft", "in_general": "The crystal is relaxed with density functional theory in a plane-wave PAW code, using LDA, the local density approximation, with spin. DFT starts from a learned potential's guess (PET-MAD or PET-OMat) where that lies near the starting structure, and from the starting structure too where the guess goes far. A few collinear magnetic orders are tried wherever a moment survives, and the relaxation keeps the starting symmetry unless such an order lowers it. All this is at 0 K, for perfectly ordered crystals, without zero-point energy, spin–orbit coupling, a Hubbard U or long-range dispersion forces.", "caveats": ["Its PAW files were made for PBE, and in tests two programs' LDA formation energies typically differed by 0.01 eV per atom, and by 0.02 in oxides."]}, "values": {"volume_Å3_per_atom": 22.82, "density_g_per_cm3": 5.38, "formation_energy_eV_per_atom": -0.811, "band_gap_eV": 0.92, "least_direct_gap_eV": 1.19, "magnetic_order": "none"}, "structure": {"cell": {"a": 3.928, "c": 20.497}, "sites": [["Na", "3a", 0, 0, 0], ["In", "3b", 0, 0, 0.5], ["Se", "6c", 0, 0, 0.2413]], "relaxed_in": "LDA", "starting_structure": "a measured one from the Crystallography Open Database", "before_relaxation": {"space_group": "R-3m", "cell": {"a": 3.972, "c": 20.89}, "sites": [["Na", "3a", 0, 0, 0], ["In", "3b", 0, 0, 0.5], ["Se", "6c", 0, 0, 0.24]]}}, "measured": ["Measured at an unlisted temperature: a = 3.972 Å and c = 20.890 Å (Hoppe et al., Zeitschrift für anorganische und allgemeine Chemie 309, 49, 1961; COD 1537426). The relaxed volume is 4.0% smaller. In the measured cell, the relaxed fractional coordinates put every atom within 0.03 Å of its measured place."], "notes_on_the_results": {"notes": ["Relaxed NaInSe₂: space group R-3m, 4 atoms in the primitive cell, 22.82 Å³ per atom, 5.38 g/cm³", "Neighbours: Na has 6 Se at 2.95 Å [NaSe₆ octahedron, angles 84 to 96°]. In has 6 Se at 2.74 Å [InSe₆ octahedron]. Se has 3 In at 2.74 Å and 3 Na at 2.95 Å. The shortest Na–Na distance is 3.93 Å and In–In 3.93 Å.", "Formation energy: −0.811 eV per atom, from bcc Na (space group Im-3m), tetragonal In (space group I4/mmm) and trigonal Se (space group P3_121).", "Magnetism: no moments survive from a start with parallel spins.", "Band gap (LDA): 0.92 eV, indirect, from a point near k = (0, 0.12, 1.1) to the zone-boundary point k = (0, 0.5, 1). The least direct gap is 1.19 eV, at the zone-boundary point k = (0, 0.5, 1). Here k is in the reciprocal axes of the conventional cell."]}, "run_times": {"this_calculation": ["LDA single point, 2 runs (4 atoms): 2 s (108 k-points, spin-polarised) and 4 s (500 k-points) on 4 vCPUs (Intel Xeon).", "LDA relaxation (4 atoms, 242 k-points, 6 steps): 14 s on 4 vCPUs (Intel Xeon).", "LDA single point with band energies, 2 runs (4 atoms, 256 k-points): 2 s (bands at 19 k-points) and 7 s (bands at 155 k-points) on 4 vCPUs (Intel Xeon).", "Together these used 1.9 vCPU-minutes."]}}